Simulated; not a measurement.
{"formula": "Cu2ZnGeTe2S2", "space_group": "C2", "property": "large polarons", "method": {"name": "r²SCAN, by Fröhlich's model and Feynman's solution of it, from the band masses, the Born charges and the vibrations at Γ", "program": "dft", "known_error": "In our tests on six simple semiconductors and halides, the electrons' coupling lay within 20% of the value that follows from measurements in five (listed by Devreese, arXiv:cond-mat/0004497) and was half of it in CuCl (whose measured phonon we took from memory), and holes, edges of d or f bands and compounds of Pb, Bi or Po weren't tested."}, "notes": ["Spin–orbit coupling is left out. Where an edge is made of the levels of Te, other than s levels, it can change that carrier's mass severalfold, and the other values change with the mass.", "Masses are in electron masses, at the polar phonons' energy from each band edge, and α is the Fröhlich coupling. The model leaves out short-range forces, which can trap a carrier whatever its α.", "Here k is in the reciprocal vectors of the cell that is given.", "The remaining notes are on the crystal's structure and ground state.", "r²SCAN puts Cu's and Ag's filled d levels too high, so such a compound's gap is typically 0.6 to 1.1 eV too narrow, and can close."], "caution": "Some of these results are doubtful; see the notes after them.", "structure": {"cell": {"a": 12.555, "b": 5.648, "c": 5.645, "beta": 115.85}, "sites": [["Cu", "4c", 0.2497, 0, 0.3055], ["Zn", "2a", 0, 0.5293, 0], ["Ge", "2b", 0, 0.964, 0.5], ["Te", "4c", 0.1364, 0.2413, 0.8805], ["S", "4c", 0.1242, 0.7493, 0.378]], "relaxed_in": "r²SCAN", "starting_structure": "a calculated one from the Open Quantum Materials Database"}, "values": {"electron_frohlich_coupling": null, "electron_polaron_binding_meV": null, "electron_polaron_mass_m_e": null, "hole_frohlich_coupling": 0.292, "hole_polaron_binding_meV": 8.6, "hole_polaron_mass_m_e": 0.85, "mean_longitudinal_polar_phonon_meV": 29}, "ground_state": {"method": "r²SCAN", "program": "dft", "energy_above_hull_meV_per_atom": 58, "magnetic_order": "none"}, "notes_on_the_results": {"notes": ["ε∞ is 11.79 and ε₀ is 14.3, and 1/ε∞ − 1/ε₀, as a mean over directions, is 0.0150. The longitudinal polar modes that screen most lie between 20 and 42 meV.", "Electrons, at Γ: the conductivity mass is 0.096, and α uses ⟨√m⟩² = 0.096. Summed over the polar modes, α is 0.10, and with a mean phonon of 29 meV the length √(ħ/2mω) is 36.8 Å. The polaron is bound by 3.0 meV, and its mass is 0.097. None of these numbers for the electrons counts as a value, since in r²SCAN another valley at the zone-boundary point k = (0.5, 0.5, −0.5), or a flat stretch of the band, lies within 0.05 eV of their edge, and the model leaves that out.", "Holes, at Γ: the conductivity mass is 0.80, and α uses ⟨√m⟩² = 0.79, over 2 bands. Summed over the polar modes, α is 0.29, and with a mean phonon of 29 meV the length √(ħ/2mω) is 12.9 Å. The polaron is bound by 8.6 meV, and its mass is 0.85. With the band's anisotropy, the coupling is taken to add to the polaron's mass as α = 0.35 would in a round band. By direction and band, the masses run from about 0.080 to 2.9 or more, so one mass stands for them only roughly.", "With so narrow a calculated gap, ε∞ and a light band's mass can be far off, and the polarons' values with them."]}, "run_times": {"this_property": ["r²SCAN DFPT Γ-point phonons, permittivity and Born charges with their ground state (8 atoms, 216 k-points, further k-points of its own for the field's response): 2.4 min on 16 vCPUs (AMD EPYC).", "r²SCAN single point with band energies, 4 runs (8 atoms, 128 k-points): from 15 s (bands at 7 k-points) to 30 s (bands at 105 k-points) on 4 vCPUs (AMD EPYC), summing to 77 s.", "Together these used 44 vCPU-minutes."]}}